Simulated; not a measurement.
{"formula": "Cu2S", "space_group": "P2_1", "property": "electric field gradients and quadrupole couplings", "method": {"name": "r²SCAN", "program": "dft", "known_error": "In our tests on 74 crystals, 83 quadrupole couplings of various elements lay typically 10% from the measured ones, and within 25% four times in five, though small ones can be far off."}, "notes": ["The gradients are for atoms at rest. Vzz is the tensor's principal value of largest size. A coupling is the size of eQVzz/h, for the isotope's tabulated quadrupole moment Q (Stone, IAEA, INDC(NDS)-0833, 2021). A site's number counts its element's sites in the structure's order.", "The remaining notes are on the crystal's structure and ground state.", "r²SCAN puts Cu's and Ag's filled d levels too high, so such a compound's gap is typically 0.6 to 1.1 eV too narrow, and can close."], "caution": "Some of these results are doubtful; see the notes after them.", "structure": {"cell": {"a": 3.968, "b": 5.069, "c": 4.957, "beta": 100.2}, "sites": [["Cu", "2a", 0.0132, 0, 0.4613], ["Cu", "2a", 0.1097, 0.8574, 0.9832], ["S", "2a", 0.3111, 0.2188, 0.7975]], "relaxed_in": "r²SCAN", "starting_structure": "a calculated one from the Alexandria database"}, "values": {"sites": {"Cu1": {"Vzz_1e21_V_per_m2": -6.11, "asymmetry": 0.24, "Vzz_axis": "towards a neighbouring S", "isotope": "63Cu", "quadrupole_coupling_size_MHz": 32.5, "highest_NQR_line_MHz": 16.4}, "Cu2": {"Vzz_1e21_V_per_m2": 5.34, "asymmetry": 0.45, "Vzz_axis": "at 75° to its shortest bond (to S)", "isotope": "63Cu", "quadrupole_coupling_size_MHz": 28.4, "highest_NQR_line_MHz": 14.7}, "S": {"Vzz_1e21_V_per_m2": -1.23, "asymmetry": 0.25, "isotope": "33S", "quadrupole_coupling_size_MHz": 2.06, "highest_NQR_line_MHz": 1.04}}}, "ground_state": {"method": "r²SCAN", "program": "dft", "energy_above_hull_meV_per_atom": 34, "magnetic_order": "none"}, "notes_on_the_results": {"notes": ["By Löwdin's projections, Cu1's d orbitals hold 9.77 electrons, and dxy + dx²−y² − (dxz + dyz)/2 − dz² is +0.15, with z along the axis of Vzz; Cu2's d orbitals hold 9.79 electrons, and dxy + dx²−y² − (dxz + dyz)/2 − dz² is −0.02, with z along the axis of Vzz. These counts move charge from anions to cations, so they compare only between sites with like neighbours, and to about 0.03 electron. A positive imbalance makes Vzz more positive, but uneven p orbitals, which aren't counted, often outweigh it.", "At S, a coarser mesh of k-points may change the gradient by up to a quarter, or by 0.04 × 10²¹ V/m² where it is small.", "The remaining notes are on the crystal's structure and ground state.", "Another structure of this formula, one from the Materials Project in space group P2_1/c, lies 15 meV per atom below the crystal.", "Another structure of this formula, one from the Materials Project in space group P4_32_12, lies 9 meV per atom below the crystal."]}, "run_times": {"this_property": ["r²SCAN single point with electric field gradients, 2 runs (6 atoms): 16 s (1,872 k-points) and 77 s (3,960 k-points) on 16 vCPUs.", "r²SCAN single point (6 atoms, 882 k-points): 87 s on 4 vCPUs (Intel Xeon).", "Together these used 31 vCPU-minutes."]}}